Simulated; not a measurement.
{"defect": "interstitial H", "place": "in the electrode's outer plane at interface 1", "stack": "orthorhombic Hf₀.₅Zr₀.₅O₂ between W(001) electrodes with 6.0 more O per nm²", "series": ["Interstitial H, in a stack of orthorhombic Hf₀.₅Zr₀.₅O₂ between W(001) electrodes with 6.0 more O per nm², by its depth", "Interstitials at interface 1, in a stack of orthorhombic Hf₀.₅Zr₀.₅O₂ between W(001) electrodes with 6.0 more O per nm², by the element", "Interstitial H at the interface, for orthorhombic Hf₀.₅Zr₀.₅O₂ between electrodes, by the electrode"], "model": "The clean cell has 274 atoms and an area of 133 Å², with sides of 11.4 and 11.7 Å. It repeats the electrode and the oxide with no vacuum, so it's a shorted capacitor with two interfaces, whose outer planes of metal are 18.6 Å apart. The electrode is 6 atomic planes of bcc W(001). It's strained by +3.0% and −1.2% in the plane, to fit the oxide, which has r²SCAN's lattice. The oxide has 8 O atoms beyond its formula for each interface. Its interior is polarised across the layers, from interface 2 towards interface 1, and its planes of Hf and Zr alternate. From interface 1 to 2, its planes of 10 cations have 18, 20, 20, 20, 20, 20 and 18 O atoms before, between and after them. The learned potential PET-MAD annealed its faces from 2200 K, with springs that kept the electrode whole and the layers from mixing. r²SCAN took the lowest of 3 such stacks, tried 14 local disturbances on it (none of the last round lowered it by over 0.06 eV), and relaxed its atoms and period. It is one model, and a real interface has many structures. ", "method": "Plane-wave PAW DFT, with waves that fade out about a cutoff of 510 eV and end at 561, a shifted 2×2×1 k-mesh and 0.2 eV of Gaussian smearing, extrapolated to none. The meta-GGA r²SCAN relaxed all the atoms. The screened hybrid HSE06, the meta-GGA LAK and the GGA PBEsol are single points on its structures. Each functional's last run had a search for lower electronic states, and a free spin unless a note says otherwise. A hybrid gives the oxide the widest gap of these, and is the least suited to the metal. The learned potential PET-MAD tried it in 14 voids of this region, and relaxed 27 more starts around the best. r²SCAN relaxed 5 of the resulting forms. Before r²SCAN's lowest form was chosen, another learned potential relaxed 64 distortions of the best so far, and r²SCAN relaxed 3 of the new forms that it gave. The lattice is the clean stack's. Every formation energy includes r²SCAN's step to a 4×4×1 mesh, which is −0.02 eV. The oxide's band edges are its bulk's in the same functional, lined up by the potential at its inner atoms. The cell is neutral, so any charge on the defect comes from the electrodes, whose Fermi level sets it. Every value is for this cell's 7.5 × 10¹³ defects per cm², with no correction to a lone defect. Inside the oxide that density favours smaller charges, lowers a positive defect's levels and raises a negative one's. No value has vibrations or temperature.", "known_errors": "Against 10 measured barriers for electrons, in stacks with stoichiometric interfaces, HSE06 was 1.34 eV off on average (42% of their size), mostly too low. That failed our check, as it did no better between like cases than predicting no change. Against 8 measured barriers for electrons, in stacks with oxidised interfaces, HSE06 was 0.80 eV off on average (25% of their size), mostly too low. That failed our check, as it did no better between like cases than predicting no change. A defect's shift of the barrier had the measured sign in 9 of 9 cases in HSE06, as a median over sites, though 7 of those medians were under 0.1 eV. No formation energy or size of a shift was checked. Where this model's barriers differ from a real gate's, a defect inside the oxide can take another charge there, and its energy differs by about its charge times that. In r²SCAN, doubling the cell's area (at one k-point) lowered the formation energies of charged defects inside the oxide by 0.07 to 0.21 eV in HfO₂ (four cases, averaging 3.5% of their mean size) and by 0.4 to 0.5 eV in SiO₂ (three, 23%). It moved two in amorphous Al₂O₃ by −0.1 and +0.7 eV, the second of which had rebuilt the small cell's glass, and two at an interface by up to 0.06 eV. A harder search, from other random starts, agreed within 0.02 eV in 22 of 23 sampled cases, and lowered one O vacancy in a glass by 1.4 eV (23%). Both used only PET-MAD. Further starts from another learned potential lowered 5 of 50 cases by over 0.1 eV, by a median of 0.4 eV (19%) and up to 4.8, and the method says whether this case had those. No search annealed, so a lower form can still be missed, above all in a glass.", "conventions": "A formation energy exchanges atoms with H₂ molecules. Edges and peaks count from the Fermi level, and the near atoms' places from the defect, with z rising through the oxide from interface 1 to 2. The barrier runs from the Fermi level to the oxide's conduction edge. The bands' shift fades towards a far electrode because the two are shorted. The barrier's shift follows that of the bands back to the nearer interface, and a positive one raises the electrode's effective work function.", "formation_energy_eV": {"HSE06": -0.32, "LAK": -0.21, "r²SCAN": -0.31, "PBEsol": -0.43}, "electron_barrier_of_the_clean_interface_eV": {"HSE06": 1.6, "LAK": 1.27, "r²SCAN": 1.24, "PBEsol": 1.06}, "shift_of_that_barrier_eV": {"HSE06": 0.02, "LAK": 0.01, "r²SCAN": 0.0, "PBEsol": -0.01}, "agreement_of_the_functionals": {"formation_energy": "the same sign in all, with a spread of 0.22 eV, or 69% of its mean size", "shift_of_the_barrier": "within 0.02 eV of zero in all, with a spread of 0.03 eV"}, "relaxed_structure": {"r²SCAN": {"bonds_angstrom": {"H275": {"W78": 1.86, "W76": 1.89, "W64": 2.0, "Zr98": 2.38}}, "largest_move_of_a_host_atom_angstrom": {"within 5 Å": 0.28, "beyond": 0.08}, "near_atoms_angstrom": {"H275": [0.0, 0.0, 0.0], "W78": [-0.4, -1.79, -0.3], "W76": [1.65, 0.85, -0.38], "W64": [-0.55, 0.34, -1.89], "O261": [-1.13, 1.65, 1.26], "Zr98": [-0.36, 0.01, 2.36], "O87": [1.47, 0.9, 1.66], "O88": [-1.86, -1.01, 1.11], "O80": [0.31, -1.86, 1.75], "W77": [-0.87, 2.69, -0.44], "W70": [-2.93, -0.17, -0.4], "W63": [1.99, -1.47, -1.89], "W61": [1.35, 3.02, -1.89], "W65": [-2.43, -2.39, -1.9], "W50": [1.65, 0.78, -3.52], "W52": [-0.21, -1.93, -3.47], "O260": [3.84, -0.69, 1.33]}}}, "other_minima_without_the_electronic_search": {"r²SCAN": [{"eV_higher": 0.06, "bonded_to": "three W"}, {"eV_higher": 0.09, "bonded_to": "three W"}, {"eV_higher": 0.65, "bonded_to": "one O"}, {"eV_higher": 1.18, "bonded_to": "three W"}]}, "electrons": {"HSE06": {"oxide_edges_nearest_the_defect_in_the_clean_stack_eV": {"valence": -3.97, "conduction": 1.6}, "bader_charges": {"H275": -0.46, "W78": 0.73, "W76": 0.45, "W64": 0.16, "Zr98": 2.7}, "their_changes_from_the_clean_stack": {"W78": 0.05, "W76": 0.08, "W64": 0.13, "Zr98": 0.04}, "spin_on_the_near_atoms_muB": 0.0, "shift_of_the_oxide's_bands_eV_by_distance_from_that_interface": {"4 Å": 0.01, "7 Å": 0.01, "9 Å": 0.01, "12 Å": 0.01, "15 Å": 0.0}}, "LAK": {"oxide_edges_nearest_the_defect_in_the_clean_stack_eV": {"valence": -3.31, "conduction": 1.27}, "bader_charges": {"H275": -0.52, "W78": 0.74, "W76": 0.45, "W64": 0.19, "Zr98": 2.69}, "their_changes_from_the_clean_stack": {"W78": 0.07, "W76": 0.09, "W64": 0.13, "Zr98": 0.04}, "spin_on_the_near_atoms_muB": 0.13, "shift_of_the_oxide's_bands_eV_by_distance_from_that_interface": {"4 Å": 0.0, "7 Å": 0.0, "9 Å": 0.0, "12 Å": 0.0, "15 Å": 0.0}}, "r²SCAN": {"oxide_edges_nearest_the_defect_in_the_clean_stack_eV": {"valence": -3.21, "conduction": 1.24}, "bader_charges": {"H275": -0.47, "W78": 0.72, "W76": 0.45, "W64": 0.16, "Zr98": 2.65}, "their_changes_from_the_clean_stack": {"W78": 0.06, "W76": 0.09, "W64": 0.12, "Zr98": 0.04}, "spin_on_the_near_atoms_muB": 0.0, "shift_of_the_oxide's_bands_eV_by_distance_from_that_interface": {"4 Å": 0.0, "7 Å": 0.0, "9 Å": 0.0, "12 Å": 0.0, "15 Å": 0.0}}, "PBEsol": {"oxide_edges_nearest_the_defect_in_the_clean_stack_eV": {"valence": -2.81, "conduction": 1.06}, "bader_charges": {"H275": -0.41, "W78": 0.69, "W76": 0.45, "W64": 0.13, "Zr98": 2.53}, "their_changes_from_the_clean_stack": {"W78": 0.04, "W76": 0.08, "W64": 0.12, "Zr98": 0.04}, "spin_on_the_near_atoms_muB": 0.0, "shift_of_the_oxide's_bands_eV_by_distance_from_that_interface": {"4 Å": -0.01, "7 Å": -0.01, "9 Å": 0.0, "12 Å": 0.0, "15 Å": 0.0}}}, "run_times": ["survey of an interstitial's places with the learned potential PET-MAD (275 atoms): 146 s on 16 vCPUs (AMD EPYC).", "search of the defect's forms with the learned potential PET-MAD (275 atoms): 500 s on 16 vCPUs (AMD EPYC).", "relaxation with r²SCAN, 9 runs (274 to 275 atoms): 97 to 743 s each on 32 vCPUs (AMD EPYC, Intel Xeon).", "single point with r²SCAN, 4 runs (274 to 275 atoms): 347 to 1,764 s each on 32 vCPUs (AMD EPYC, Intel Xeon).", "relaxations with a learned potential, and not DFT (275 atoms): 13 s on one shared H100.", "single point with HSE06, 2 runs (274 to 275 atoms): 322 to 428 s each on one H200.", "single point with LAK, 2 runs (274 to 275 atoms): 3,441 to 4,591 s each on 32 vCPUs (AMD EPYC, Intel Xeon).", "single point with PBEsol, 2 runs (274 to 275 atoms): 509 to 949 s each on 32 vCPUs (AMD EPYC, Intel Xeon)."]}